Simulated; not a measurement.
{"formula": "Pt2Zn3Sn2", "space_group": "P6_3/mmc", "property": "orbital make-up of the electronic states", "method": {"name": "r²SCAN, with Löwdin's projections of the states", "program": "our DFT code", "known_error": "In our tests on 61 crystals, our DFT code and VASP agreed within 0.05 eV on a centre and 1 point on a share nine times in ten, but another choice of orbitals often changes a share by 10 to 60% of itself, and typically moves a centre by 0.1 eV, or by 0.3 for an early metal's d and 0.7 for a metal's p."}, "notes": ["Our DFT code projects the states on free atoms' orbitals, made orthogonal by Löwdin's method, and our own script averages over energy, so counts and shares are approximate.", "A shell's centre is the mean energy of the middle 80% of its filled states, over all its element's atoms, and its marks are the means around their 10% and 90% points. Its count includes its share of the bonds, so a formally empty shell has one too.", "In our tests against measurement (in arXiv:1505.05245 and arXiv:2007.11150), r²SCAN put the d states of Zn and Cd 1.6 to 3.2 eV too high.", "Energies are from the Fermi level, and states are counted down to −12 eV, or −17 for Zn 3d, Sn 5s and Sn 5p. A shell may have gaps between its marks, so its centre is a mean and needn't be a level. Weight in a distant band can pull a mark far out, and the centre too.", "Densities of states are of both spins, and are converged to about 5%, except beside narrow peaks and in dips. Those at the Fermi level are averaged over about 0.1 eV, so beside a steep edge they take in its tail.", "The rest of the states lies in shells that aren't named, such as most elements' outer s, or in no orbital, as between the atoms. Most metals' empty p shells aren't projected on, so their neighbours' counts and shares take in part of that weight.", "These states are calculated without spin–orbit coupling, which would split Pt 5d and Sn 5p."], "structure": {"cell": {"a": 4.341, "c": 15.566}, "sites": [["Pt", "2a", 0, 0, 0], ["Pt", "2c", "1/3", "2/3", 0.25], ["Zn", "2d", "1/3", "2/3", 0.75], ["Zn", "4e", 0, 0, 0.1689], ["Sn", "4f", "1/3", "2/3", 0.0725]], "relaxed_in": "r²SCAN", "starting_structure": "a calculated one from the Materials Project"}, "values": {"filled_shells": {"Pt 5d": {"electrons_per_atom": 9.2, "centre_eV": -3.91, "lower_mark_eV": -6.0, "upper_mark_eV": -2.3}, "Zn 3d": {"electrons_per_atom": 10.0, "centre_eV": -7.67, "lower_mark_eV": -8.2, "upper_mark_eV": -7.0}, "Sn 5s": {"electrons_per_atom": 1.5, "centre_eV": -7.69, "lower_mark_eV": -10.2, "upper_mark_eV": -2.2}, "Sn 5p": {"electrons_per_atom": 2.9, "centre_eV": -3.64, "lower_mark_eV": -7.6, "upper_mark_eV": -0.7}}, "states_at_the_fermi_level_per_eV_per_atom": 0.25, "mean_states_per_eV_per_atom_in_ranges_from_the_fermi_level": {"−1.5 to 0 eV": 0.35, "−0.3 to 0 eV": 0.28, "0 to 0.3 eV": 0.23, "0 to 1.5 eV": 0.23}, "shares_at_the_fermi_level_percent": {"Sn 5p": 37, "Pt 5d": 16, "Sn 5s": 7, "Zn 3d": 1, "the rest": 39}, "states_at_the_fermi_level_per_eV_per_atom_of_its_element": {"Pt 5d": 0.14, "Zn 3d": 0.007, "Sn 5s": 0.057, "Sn 5p": 0.32}}, "ground_state": {"method": "r²SCAN", "program": "our DFT code", "energy_above_hull_meV_per_atom": 0, "magnetic_order": "none"}, "notes_on_the_results": {"notes": ["Within 1.5 eV of the Fermi level the density of states, per eV and atom and averaged over about 0.1 eV, is highest (0.42) at the lower end of that range. Within 1.5 eV of the Fermi level it is lowest (0.16) at +0.85 eV."]}, "run_times": {"this_property": ["Our DFT code, r²SCAN single point with density of states (14 atoms, 300 k-points, 1,620-point k-mesh for the density of states): 23 s on 16 vCPUs (AMD EPYC)."]}}